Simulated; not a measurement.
{"formula": "Cu6GaSn", "space_group": "Pmm2", "property": "relaxed structure and formation energy", "method": {"name": "r²SCAN", "program": "dft", "known_error": "On alloys and other crystals with few anions or none in our tests, it missed measured formation enthalpies by 0.05 eV per atom and volumes by 1.5% on average. Its competing phases and elements may have used any of our builds. Put on one zero, their energies agreed within 0.13 meV per atom in nine of ten, but about one magnetic run in fifty ended in another state."}, "notes": ["A learned potential took the relaxation's first steps, and DFT finished it. No distortion of lower symmetry was looked for, except any that an order of spins or orbitals brings, so the crystal may be unstable against one.", "The values with spin–orbit coupling rest on a further run, with no atom moved. All the others leave it out.", "The hull is built from a list of measured and predicted phases of these elements, in the same method. Most of those were relaxed by a learned potential and then loosely by DFT, which in a few left the potential's cell as it was.", "In our tests the cohesive energies of 22 transition metals missed by 0.4 eV per atom on average, and a compound carries its elements' errors in proportion.", "The states at the Fermi level are averaged over about 0.1 eV.", "A label such as Cu1 counts that element's sites, in the structure's order.", "The formation energy is relative to fcc Cu, α-Ga and grey Sn.", "Our list of phases has no other structure of this formula, so none was compared.", "r²SCAN puts grey tin, the reference for Sn, about 0.1 eV per atom too far below white tin, the metal (against the real difference in Mehl et al., arXiv:2010.07168). So a metal's formation energy can be about 0.1 eV too high for each Sn atom, as our fit to measured intermetallics also finds, with a wide scatter. That changes its energy above the hull only where elemental Sn is a competing phase."], "structure": {"cell": {"a": 4.242, "b": 5.394, "c": 4.577}, "sites": [["Cu", "1a", 0, 0, 0], ["Cu", "1d", 0.5, 0.5, 0.3617], ["Cu", "2g", 0, 0.2641, 0.5349], ["Cu", "2h", 0.5, 0.2641, 0.8619], ["Ga", "1b", 0, 0.5, 1.0286], ["Sn", "1c", 0.5, 0, 0.3663]], "relaxed_in": "r²SCAN", "before_relaxation": {"source": "a guess, made by putting other elements into a known structure and scaling its cell", "space_group": "Pmm2", "cell": {"a": 4.239, "b": 5.269, "c": 4.585}, "sites": [["Cu", "1a", 0, 0, 0], ["Cu", "1d", 0.5, 0.5, 0.3343], ["Cu", "2g", 0, 0.2508, 0.5036], ["Cu", "2h", 0.5, 0.2526, 0.8334], ["Ga", "1b", 0, 0.5, 0.9963], ["Sn", "1c", 0.5, 0, 0.3344]]}}, "values": {"formation_energy_eV_per_atom": -0.024, "energy_above_hull_meV_per_atom": 32, "cohesive_energy_eV_per_atom": 3.71, "band_gap_eV": 0.0, "states_at_fermi_level_per_eV_per_atom": 0.28, "unenhanced_sommerfeld_coefficient_mJ_per_K2_per_mol_of_atoms": 0.66, "density_g_per_cm3": 9.03, "volume_Å3_per_atom": 13.09, "magnetic_order": "none", "formation_energy_with_spin_orbit_eV_per_atom": -0.024, "band_gap_with_spin_orbit_eV": 0.0, "states_at_fermi_level_with_spin_orbit_per_eV_per_atom": 0.28, "dimensions_of_bonding": 3, "is_polar": true, "nearest_neighbours_Å": {"Cu–Cu": 2.54, "Cu–Ga": 2.59, "Cu–Sn": 2.67}, "neighbours": {"Cu1": "8 Cu (2 at 2.56, 4 at 2.63 and 2 at 2.83 Å), 2 Ga at 2.70 Å and 2 Sn at 2.70 Å [anticuboctahedron]", "Cu2": "8 Cu (4 at 2.60 and 4 at 2.62 Å), 2 Ga at 2.61 Å and 2 Sn at 2.70 Å [anticuboctahedron]", "Cu3": "8 Cu at 2.54 to 2.85 Å, 2 Ga at 2.59 and 2.64 Å and 2 Sn at 2.67 Å [anticuboctahedron]", "Cu4": "8 Cu at 2.54 to 2.85 Å, 2 Ga at 2.59 Å and 2 Sn at 2.68 and 2.71 Å [anticuboctahedron]", "Ga": "12 Cu at 2.59 to 2.70 Å [anticuboctahedron]", "Sn": "12 Cu at 2.67 to 2.71 Å [anticuboctahedron]"}, "shortest_distances_of_other_pairs_Å": {"Ga–Sn": 3.76}, "lowest_mixture_of_other_formulas": [{"formula": "Cu5Ga", "space_group": "P-62m", "share_of_atoms": 0.75, "formation_energy_eV_per_atom": -0.075, "structure_is_by_analogy": true}, {"formula": "Cu", "share_of_atoms": 0.125}, {"formula": "Sn", "share_of_atoms": 0.125}], "energy_above_that_mixture_meV_per_atom": 32}, "notes_on_the_results": {"notes": ["No lower state came from starting with parallel spins."]}, "run_times": {"relaxation_and_ground_state": ["The learned potential PET-MAD, first guess at the structure, which DFT may not use (8 atoms): 11 s on 4 vCPUs (Intel Xeon).", "r²SCAN single point, 5 runs (8 atoms): from 16 s (300 k-points, light settings) to 41 s (864 k-points) on 4 vCPUs, summing to 2.4 min.", "r²SCAN relaxation, 2 runs (8 atoms): 9 s (360 k-points, 7 steps) and 18 s (864 k-points, 5 steps) on 16 vCPUs.", "r²SCAN single point with band energies (8 atoms, 420 k-points, bands at 360 k-points): 13 s on 16 vCPUs (AMD EPYC).", "r²SCAN single point with density of states (8 atoms, 216 k-points, 1,728-point k-mesh for the density of states): 24 s on 16 vCPUs (Intel Xeon).", "r²SCAN+SOC single point with density of states (8 atoms, 216 k-points, 1,728-point k-mesh for the density of states): 26 s on 16 vCPUs (AMD EPYC).", "Together these used 34 vCPU-minutes."]}}